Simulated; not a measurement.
{"conductor": "W (bcc)", "boundary": "Σ3 (111)[1-10] symmetric tilt boundary", "disorientation_deg": 60.0, "guest": "Cu", "series": ["The resistance that guests add to the Σ3 (111)[1-10] symmetric tilt boundary of W (bcc)", "The resistance that Cu adds to conductors' grain boundaries"], "method": "Landauer transmission at zero bias between two semi-infinite perfect crystals, from plane-wave PAW DFT in our DFT code, in r²SCAN, PBEsol, LAK (the meta-GGA of Lebeda, Aschebrock and Kümmel) and PBEsol+SOC (with spin–orbit coupling), all on one structure. The junction's potential comes from a slab of 54 atoms, with about 15 Å or more of each crystal, k-points that span 38 Å or more, a Gaussian smearing of 0.1 eV and no search for lower electronic states. Each crystal's potential comes from a bulk run of its own. The plane waves fade out smoothly around 450 eV in r²SCAN, 360 eV in PBEsol, 570 eV in LAK and 360 eV in PBEsol+SOC. The conductance per area, G, is averaged over the electrons' energies at 300 K, with the atoms at rest, and is summed over 1,855 inequivalent k-points in r²SCAN, which the program refined. With G₁ and G₂ the perfect crystals' ballistic conductances, the specific resistance is 1/G − (1/G₁ + 1/G₂)/2, a formula that takes the arriving electrons' directions to be randomised. 1 fΩ m² is 10⁻¹⁵ Ω m². Those sizes and methods are of the cell with 5.75 guests per nm². The clean boundary has the same cutoffs, in its own repeat.", "structure_found_by": "The clean boundary is flat, ordered and at 0 K. 3,312 trials on interatomic potentials, ranked by the learned potential PET-MAD, proposed its forms. r²SCAN relaxed the best in a periodic bicrystal, whose boundaries are about 14 Å apart, and this is the lowest that ended soundly, or the simplest that ties with it. It was then set between two perfect crystals at r²SCAN's lattice, which were held at the offset of that bicrystal's grains, and r²SCAN relaxed the 20 Å between them again, in a slab with about 7 Å or more of each. At 1.44 guests per nm², a learned potential proposed the guest's sites, r²SCAN relaxed 6 of them, and the lowest sound one was taken. Each denser cell starts from that site in a smaller repeat, with no new search, so it needn't be the lowest form at its coverage, and whether it would form wasn't calculated. Every cell was relaxed as a bicrystal with guests at one of its two boundaries, whose grains could part and slide, and then between perfect crystals as the clean one was. The guests are an ordered array, and not a random one. The dilute guest had no moment over 0.1 μB, so no cell has spin.", "tests": "On 15 ordered grain boundaries in 11 conductors, 25 Å of each crystal in the slab changed the resistance by at most 0.5%. Relaxing a region about 10 Å thicker around each of those boundaries changed its resistance by at most 2%. As a second code, SIESTA with TBtrans repeated 200 of our smaller ordered boundaries in PBEsol, on the same structures and by the same formula. Of those, 95 had a guest, and 183 were drawn at random. It gave no result on 2 more. Our DFT code's whole resistance differed from SIESTA's by a median 1.3%, and by at most 20%. In seven null tests, in which the guest was the host's own atom in a shaken supercell, the resistance came within 1.5% of the clean boundary's, and our margin for a real change is twice that. Without the refined run, what the guests add in the main method moved by a median 0.2% of the clean boundary's resistance, and by at most 3%, in 51 cells of 19 cases. A null test at copper's coherent twin was then 3.6% off, so without that run the margin is 7% at a boundary that reflects under a tenth.", "lab_check": "We found no usable measurement of what a known amount of an impurity adds to a boundary's resistance. On elemental metals' clean boundaries this method missed its lab check, as in earlier studies, since real polycrystals resisted up to several times as much.", "the_dilute_site": {"about": "In r²SCAN, PBEsol and RPBE, on r²SCAN's structures, scaled to each method's lattice, at a fixed length and at 0 K. A negative energy favours the boundary over the guest's lowest site in the bulk. In 20 tests, twice the area moved such an energy by about 0.04 eV on average (3 to 6% of the mean size), and by 0.2 eV at most. The lab check above isn't of these energies.", "sort": "an added atom", "distance_from_the_boundary's_plane_A": 0.0, "segregation_energy_eV": {"r²SCAN": -1.49, "PBEsol": -1.3, "RPBE": -1.15}}, "by_coverage": [{"guests_per_nm2": 1.44, "guests'_spacing_along_their_rows_and_between_those_A": [9.0, 7.7], "doubts": ["Some of these results are doubtful; see the notes after them."], "results": {"r²SCAN": {"specific_resistance_fOhm_m2": 1.3, "conductance_per_fOhm_m2": 0.4034, "perfect_crystal's_ballistic_conductance_per_fOhm_m2": 0.845, "percent_of_channels_reflected": 52.3, "program's_estimate_of_the_k_sum's_error_in_the_conductance_percent": 0.9}, "PBEsol": {"specific_resistance_fOhm_m2": 1.21, "conductance_per_fOhm_m2": 0.438, "perfect_crystal's_ballistic_conductance_per_fOhm_m2": 0.928, "percent_of_channels_reflected": 52.8, "program's_estimate_of_the_k_sum's_error_in_the_conductance_percent": 1.0}, "LAK": {"specific_resistance_fOhm_m2": 1.53, "conductance_per_fOhm_m2": 0.3464, "perfect_crystal's_ballistic_conductance_per_fOhm_m2": 0.737, "percent_of_channels_reflected": 53.0, "program's_estimate_of_the_k_sum's_error_in_the_conductance_percent": 0.7}, "PBEsol+SOC": {"specific_resistance_fOhm_m2": 1.28, "conductance_per_fOhm_m2": 0.3936, "perfect_crystal's_ballistic_conductance_per_fOhm_m2": 0.791, "percent_of_channels_reflected": 50.3, "program's_estimate_of_the_k_sum's_error_in_the_conductance_percent": 1.0}}, "clean_boundary's_specific_resistance_fOhm_m2": {"r²SCAN": 1.47, "PBEsol": 1.41, "LAK": 1.67, "PBEsol+SOC": 1.44}, "added_resistance_fOhm_m2": {"r²SCAN": -0.17, "PBEsol": -0.21, "LAK": -0.15, "PBEsol+SOC": -0.16}, "added_as_percent_of_the_clean": {"r²SCAN": -12, "PBEsol": -15, "LAK": -9, "PBEsol+SOC": -11}, "agreement": "All 4 methods with a value have it lower the resistance, by 9% to 15%.", "in_r²SCAN": {"guest's_neighbours_within_1.25_times_its_shortest_bonds_A": {"W": [2.31, 2.31, 2.64, 2.64, 2.64, 2.86, 2.86, 2.86, 2.86, 2.86, 2.86]}, "widening_over_the_clean_boundary_A": 0.17, "grains'_slide_from_the_start_A": 0.0, "largest_change_in_a_distance_under_3.5_A_from_the_start_A": 0.03, "guest's_Bader_charge_e": -0.58}, "notes_on_the_results": {"doubts": ["In r²SCAN and PBEsol and LAK and PBEsol+SOC this cell or the clean one lacks the second, refined self-consistent run, so their difference is less sure."]}}, {"guests_per_nm2": 2.87, "guests'_spacing_along_their_rows_and_between_those_A": [4.5, 7.8], "doubts": ["Some of these results are doubtful; see the notes after them."], "results": {"r²SCAN": {"specific_resistance_fOhm_m2": 1.19, "conductance_per_fOhm_m2": 0.4208, "perfect_crystal's_ballistic_conductance_per_fOhm_m2": 0.845, "percent_of_channels_reflected": 50.2, "program's_estimate_of_the_k_sum's_error_in_the_conductance_percent": 0.7}, "PBEsol": {"specific_resistance_fOhm_m2": 1.11, "conductance_per_fOhm_m2": 0.4569, "perfect_crystal's_ballistic_conductance_per_fOhm_m2": 0.93, "percent_of_channels_reflected": 50.9, "program's_estimate_of_the_k_sum's_error_in_the_conductance_percent": 0.8}, "LAK": {"specific_resistance_fOhm_m2": 1.38, "conductance_per_fOhm_m2": 0.3648, "perfect_crystal's_ballistic_conductance_per_fOhm_m2": 0.737, "percent_of_channels_reflected": 50.5, "program's_estimate_of_the_k_sum's_error_in_the_conductance_percent": 0.6}, "PBEsol+SOC": {"specific_resistance_fOhm_m2": 1.19, "conductance_per_fOhm_m2": 0.408, "perfect_crystal's_ballistic_conductance_per_fOhm_m2": 0.792, "percent_of_channels_reflected": 48.5, "program's_estimate_of_the_k_sum's_error_in_the_conductance_percent": 0.9}}, "clean_boundary's_specific_resistance_fOhm_m2": {"r²SCAN": 1.47, "PBEsol": 1.41, "LAK": 1.67, "PBEsol+SOC": 1.44}, "added_resistance_fOhm_m2": {"r²SCAN": -0.28, "PBEsol": -0.3, "LAK": -0.29, "PBEsol+SOC": -0.25}, "added_as_percent_of_the_clean": {"r²SCAN": -19, "PBEsol": -21, "LAK": -17, "PBEsol+SOC": -18}, "agreement": "All 4 methods with a value have it lower the resistance, by 17% to 21%.", "in_r²SCAN": {"guest's_neighbours_within_1.25_times_its_shortest_bonds_A": {"W": [2.33, 2.33, 2.63, 2.64, 2.64, 2.88, 2.88, 2.88, 2.88, 2.89, 2.89]}, "widening_over_the_clean_boundary_A": 0.31, "grains'_slide_from_the_start_A": 0.01, "largest_change_in_a_distance_under_3.5_A_from_the_start_A": 0.18, "guest's_Bader_charge_e": -0.58}, "notes_on_the_results": {"doubts": ["In r²SCAN and PBEsol and LAK and PBEsol+SOC this cell or the clean one lacks the second, refined self-consistent run, so their difference is less sure."]}}, {"guests_per_nm2": 5.75, "guests'_spacing_along_their_rows_and_between_those_A": [4.5, 3.9], "doubts": ["Some of these results are doubtful; see the notes after them."], "results": {"r²SCAN": {"specific_resistance_fOhm_m2": 1.01, "conductance_per_fOhm_m2": 0.4555, "perfect_crystal's_ballistic_conductance_per_fOhm_m2": 0.845, "percent_of_channels_reflected": 46.1, "program's_estimate_of_the_k_sum's_error_in_the_conductance_percent": 0.5}, "PBEsol": {"specific_resistance_fOhm_m2": 0.952, "conductance_per_fOhm_m2": 0.493, "perfect_crystal's_ballistic_conductance_per_fOhm_m2": 0.929, "percent_of_channels_reflected": 46.9, "program's_estimate_of_the_k_sum's_error_in_the_conductance_percent": 0.8}, "LAK": {"specific_resistance_fOhm_m2": 1.15, "conductance_per_fOhm_m2": 0.3999, "perfect_crystal's_ballistic_conductance_per_fOhm_m2": 0.738, "percent_of_channels_reflected": 45.8, "program's_estimate_of_the_k_sum's_error_in_the_conductance_percent": 0.6}, "PBEsol+SOC": {"specific_resistance_fOhm_m2": 1.04, "conductance_per_fOhm_m2": 0.4337, "perfect_crystal's_ballistic_conductance_per_fOhm_m2": 0.792, "percent_of_channels_reflected": 45.2, "program's_estimate_of_the_k_sum's_error_in_the_conductance_percent": 0.7}}, "clean_boundary's_specific_resistance_fOhm_m2": {"r²SCAN": 1.47, "PBEsol": 1.41, "LAK": 1.67, "PBEsol+SOC": 1.44}, "added_resistance_fOhm_m2": {"r²SCAN": -0.46, "PBEsol": -0.46, "LAK": -0.53, "PBEsol+SOC": -0.4}, "added_as_percent_of_the_clean": {"r²SCAN": -31, "PBEsol": -33, "LAK": -32, "PBEsol+SOC": -28}, "agreement": "All 4 methods with a value have it lower the resistance, by 28% to 33%.", "in_r²SCAN": {"guest's_neighbours_within_1.25_times_its_shortest_bonds_A": {"W": [2.37, 2.37, 2.59, 2.59, 2.59, 2.9, 2.9, 2.9, 2.9, 2.9, 2.9]}, "widening_over_the_clean_boundary_A": 0.53, "grains'_slide_from_the_start_A": 0.0, "largest_change_in_a_distance_under_3.5_A_from_the_start_A": 0.27, "guest's_Bader_charge_e": -0.57}, "notes_on_the_results": {"doubts": ["In r²SCAN and PBEsol and LAK and PBEsol+SOC this cell or the clean one lacks the second, refined self-consistent run, so their difference is less sure."]}}], "the_boundary": {"about": "In r²SCAN, for the clean boundary in the periodic bicrystal. A bond joins atoms within 3.83 Å. An atom is disturbed if its neighbours lie, as a root mean square, over a tenth of the shortest bond from their places in either grain.", "lattice_constants_A": [3.169, 3.169, 3.169], "energy_J_m2": 2.584, "excess_volume_A3_per_A2": 0.36, "repeat's_area_A2": 17.4, "the_boundary's_plane_is": "a mirror", "disturbed_atoms_per_nm2": 28.7, "net_bonds_missing_per_nm2": 23.0, "shortest_distances_A": {"bicrystal": {"W–W": 2.49}, "bulk": {"W–W": 2.74}}}, "structure_at_5.75_guests_per_nm2": {"guest's_place_among_the_atoms_between_counted_from_0": 11, "repeat_in_the_plane_A": [[4.4816, 0.0, 0.0], [2.2408, 3.8812, 0.0]], "lower_crystal": {"fills_the_heights_below_A": 4.305, "vectors_A": [[2.2408, -3.8812, 0.0], [4.4816, 0.0, 0.0], [2.2408, -1.2937, 0.9148]], "atoms_A": [["W", 4.476, 2.589, 6.592]]}, "atoms_between_A": [["W", 2.235, 1.295, 4.758], ["W", 4.476, 0.002, 5.676], ["W", 4.475, 2.589, 6.585], ["W", 2.234, 1.296, 7.516], ["W", 4.475, 0.002, 8.424], ["W", 4.475, 2.59, 9.336], ["W", 2.234, 1.296, 10.259], ["W", 4.475, 0.003, 11.205], ["W", 4.474, 2.59, 11.984], ["W", 2.234, 1.297, 13.036], ["W", 4.474, 0.004, 14.353], ["Cu", 4.474, 2.591, 14.353], ["W", 2.233, 1.298, 15.671], ["W", 4.474, 2.592, 16.722], ["W", 4.474, 0.004, 17.502], ["W", 2.233, 1.298, 18.448], ["W", 4.474, 2.592, 19.371], ["W", 4.474, 0.005, 20.283], ["W", 2.233, 1.299, 21.191], ["W", 4.474, 2.592, 22.122], ["W", 4.473, 0.005, 23.031], ["W", 2.233, 1.299, 23.948]], "upper_crystal": {"fills_the_heights_above_A": 24.401, "vectors_A": [[-2.2408, 3.8812, 0.0], [-4.4816, 0.0, 0.0], [-2.2408, 1.2937, 0.9148]], "atoms_A": [["W", 4.473, 2.592, 22.114]]}}, "run_times": ["r²SCAN relaxation between two leads, in our DFT code, 2 runs (37 to 38 atoms): 25 to 76 s each on 16 vCPUs (AMD EPYC).", "r²SCAN relaxation of a bicrystal and its third vector, in our DFT code, 2 runs (120 to 121 atoms): 61 to 114 s each on 32 vCPUs (AMD EPYC, AMD EPYC 9755).", "r²SCAN relaxation between two leads, in our DFT code (149 atoms): 481 s on 32 vCPUs (AMD EPYC 9755).", "r²SCAN transmission in our DFT code, 2 runs (107 to 213 atoms): 163 to 503 s each on one H100.", "PBEsol transmission in our DFT code, 2 runs (107 to 213 atoms): 137 to 381 s each on one H100.", "LAK transmission in our DFT code, 2 runs (107 to 213 atoms): 187 to 567 s each on one H100.", "PBEsol+SOC transmission in our DFT code, 4 runs (53 to 213 atoms): 54 to 2,140 s each on one H100.", "r²SCAN transmission in our DFT code, 2 runs (53 to 54 atoms): 954 to 1,023 s each on 16 vCPUs (AMD EPYC, Intel Xeon).", "PBEsol transmission in our DFT code, 2 runs (53 to 54 atoms): 247 to 1,408 s each on 16 vCPUs (AMD EPYC, Intel Xeon).", "LAK transmission in our DFT code, 2 runs (53 to 54 atoms): 334 to 1,360 s each on 16 vCPUs (AMD EPYC, Intel Xeon).", "r²SCAN relaxation of a bicrystal and its third vector, in our DFT code, 4 runs (30 to 61 atoms): 9 to 76 s each on 16 vCPUs (AMD EPYC, Intel Xeon).", "r²SCAN relaxation between two leads, in our DFT code (75 atoms): 19 s on one H100."]}